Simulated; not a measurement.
{"formula": "Tl3Cr2PaS6", "space_group": "C2/m", "property": "Bader charges", "method": {"name": "r²SCAN, with Bader's analysis of the density", "program": "our DFT code", "known_error": "In our tests on over 100 crystals, our DFT code's and VASP's mean charges of an element differed by 0.01 e in the median, and by about 0.3 e at most, in perchlorates, where our DFT code's match a calculation with all the electrons."}, "notes": ["A Bader charge is not an oxidation state: in a salt it's usually smaller, and in an alloy it also counts how the atoms share the space.", "Our own script averages the atoms' charges, and gives any maximum of the density on a bond between two like atoms of a non-metal or metalloid to those atoms.", "Electrons between the atoms, as in an electride, count as an atom's unless the density has a maximum there.", "The values leave out spin–orbit coupling.", "The remaining notes are on the crystal's structure and ground state.", "Few compounds of Pa have been made, so a missing competing phase is likelier than usual.", "Without a U, r²SCAN can turn an insulating sulfide or selenide with moments into a metal, as r²SCAN did GaV₄S₈ in our tests, though most such metals had no gap in HSE06 either.", "r²SCAN can give a metal moments that are too large, or that the real one lacks, and can choose the wrong order."], "caution": "The crystal's structure or ground state is in some doubt; see the notes after the results.", "structure": {"cell": {"a": 6.214, "b": 10.821, "c": 8.806, "beta": 107.78}, "sites": [["Tl", "2a", 0, 0, 0], ["Tl", "4g", 0, 0.3244, 0], ["Cr", "4h", 0, 0.1665, 0.5], ["Pa", "2d", 0, 0.5, 0.5], ["S", "4i", 0.2118, 0, 0.6679], ["S", "8j", 0.2472, 0.1801, 0.3331]], "relaxed_in": "r²SCAN", "starting_structure": "a calculated one from the Alexandria database"}, "values": {"mean_charges_e": {"Tl": 0.36, "Cr": 1.36, "Pa": 2.31, "S": -1.02}, "mean_basin_volumes_Å3": {"Tl": 31.3, "Cr": 9.9, "Pa": 18.4, "S": 25.0}}, "ground_state": {"method": "r²SCAN", "program": "our DFT code", "energy_above_hull_meV_per_atom": 26, "magnetic_order": "antiferromagnetic", "kind_of_order_is_decided_in_this_method": false}, "notes_on_the_results": {"notes": ["The remaining notes are on the crystal's structure and ground state.", "The magnetic order is undecided, since the lowest states are too close to rank with confidence."]}, "run_times": {"this_property": ["Our DFT code, r²SCAN single point with Bader charges (24 atoms, 192 k-points, spin-polarised): 1.8 min on 16 vCPUs (Intel Xeon)."]}}